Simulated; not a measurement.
{"title": "Dissociative adsorption, on bare Co(0001): BCl₃ dissociates at its bond to Cl", "sort": "dissociative adsorption", "process": "Steps of this sort occur in chemical vapour and atomic layer deposition. These molecules and this surface are one of many combinations that were calculated for comparison, and need not be a working process.", "equation": "BCl₃ → BCl₂* + Cl*", "notation": "A star marks what is bound to the surface.", "surface": "bare Co(0001)", "molecules": ["BCl₃, boron trichloride"], "series": [{"series": "on several surfaces: BCl₃ dissociates at its bond to Cl", "what_changes": "the surface", "here": "bare Co(0001)"}, {"series": "on bare Co(0001): MCl₃ dissociates at its bond to Cl", "what_changes": "the central atom M", "here": "B"}, {"series": "on bare Co(0001): BL₃ dissociates at its bond to L", "what_changes": "the ligand L", "here": "Cl"}], "method": {"slab": "The slab was cut from the bulk crystal, with 4 atomic layers. The lowest 2 are held at the bulk's places. The cell has r²SCAN+rVV10's own lattice constants. For this record DFT relaxed all but the 32 held atoms of the slab's 64 (Co₆₄), in a periodic cell of 9.85 by 9.85 Å at 120° (0.84 nm²) that is 22.5 Å high.", "dft": "Plane-wave PAW DFT in our DFT code, with a cutoff of 510 eV (around which the plane waves fade out), a 3×3 mesh of k-points shifted from Γ by 0.5 and 0.5 of a step, Gaussian smearing of 0.2 eV and a dipole correction. Each gas is one molecule in a box, at the same cutoff. Structures were converged on r²SCAN+rVV10's own forces, to 0.03 eV/Å unless a doubt says otherwise, by our optimiser, in which a learned potential only chooses the next point. Each energy is then a single point with a search for lower electronic states, magnetic ones included. That search keeps the metal's magnetic order.", "search": "Paths were searched with the potential PET-OMat (PET-OMat-S 1.0, learned from PBE with spin), with D3(BJ) added. From 4 choices of reacting atoms it relaxed 196 poses with the bonds half made, tried to climb from 8 of them to saddles, and drove the bonds from 20 other starts, and found 28 paths, repeats included. The choices were of these sorts: over one Co atom; with the molecule's B brought to a Co atom bonded to nine Co, and its Cl to a Co atom bonded to nine Co. A second learned potential made 130 further searches for saddles and relaxed 200 poses of the adsorbed gas. The path that is given began as the second potential's proposal. 5 of the lowest paths were then tried in DFT. The record gives one that runs downhill from the gas if there is one, and otherwise the lowest, preferring those without side reactions. Each saddle has a negative curvature in DFT, and was followed down on both sides. A lower path, or another reaction altogether, may exist. Any barrier between the gas and the path's start wasn't searched for in DFT.", "zero_point_terms": "They are harmonic, from the vibrations of 6 atoms at and around the reacting bonds, with all the others held. Each is for r²SCAN+rVV10's own states, and needn't suit a method whose value is between others.", "warnings": "The optimiser's points go through the program's interface for dynamics, which can warn of a trajectory's energy whenever the search jumps to an unrelated structure. A real change of electronic state at a given structure shows against its single point, and is then listed as a doubt."}, "known_errors": ["This sort of step missed our check against measurements. Against 10 barriers from the gas to the dissociation of H₂, CH₄ and NH₃ on elemental metals, derived from experiments, r²SCAN+rVV10 was off by 0.34 eV on average (55% of their mean size), and too low in 9. Of 24 differences over 0.3 eV between those cases, r²SCAN+rVV10 had the right sign in 24, and was off by 0.26 eV (35%) on average. Most of the references are for a rigid face, where ours relaxes. That of H₂ on Ru is on the way in from the gas, where ours is a later saddle. No precursor was checked.", "In 97 random steps of this kind, searched with one potential, a second search with twice the tries found a path more than 0.1 eV lower, or one with no barrier, in 16, where barriers averaged 0.9 eV. Three slower ones hadn't ended, and neither search can find a mechanism that wasn't among its routes.", "On our structures, mostly of non-metals, VASP's single points repeated 133 of r²SCAN+rVV10's barriers to 0.008 eV on average (1% of their mean size), and 159 reaction energies to 0.012 eV (1%). A finer k-mesh moved such values by under 0.01 eV on average (under 1%), and by 0.17 eV at most.", "Energies are electronic ones, extrapolated to no smearing, with no zero-point, thermal or entropy terms and no spin–orbit coupling. They hold for this slab and coverage, and the slab's size wasn't varied for this case."], "reacting_bonds": {"site_and_mechanism": "with the molecule's B brought to a Co atom bonded to nine Co, and its Cl to a Co atom bonded to nine Co", "bonds_to_break": ["B65–Cl66"], "pairs_that_the_search_drew_together": ["B65–Co52", "Cl66–Co64"]}, "outcome": "One saddle was found on the path.", "values": [{"quantity": "barrier", "definition": "The energy of the saddle less that of the path's start.", "eV": {"r²SCAN+rVV10": 0.03, "rev-vdW-DF2": 0.05, "RPBE": 0.07}, "agreement": "The slab's 2 methods with dispersion span 0.02 eV.", "zero_point_term_to_add_eV": {"r²SCAN+rVV10": -0.01}}, {"quantity": "saddle's energy from the gas", "definition": "The energy of the saddle less that of the reactants apart. It's negative where the saddle lies below the gas's level.", "eV": {"r²SCAN+rVV10": -1.42, "rev-vdW-DF2": -1.2, "RPBE": 0.14}, "zero_point_term_to_add_eV": {"r²SCAN+rVV10": -0.03}}, {"quantity": "reverse barrier", "definition": "The energy of the saddle less that of the path's end.", "eV": {"r²SCAN+rVV10": 0.65, "rev-vdW-DF2": 0.56, "RPBE": 0.54}, "agreement": "The slab's 2 methods with dispersion span 0.09 eV, or 14% of r²SCAN+rVV10's value.", "zero_point_term_to_add_eV": {"r²SCAN+rVV10": -0.01}}, {"quantity": "largest rise", "definition": "Each method's own largest rise from one state to a later one, between the reactants and the products, among the states that it calculated. In r²SCAN+rVV10 it's from the path's start to the saddle.", "eV": {"r²SCAN+rVV10": 0.03, "rev-vdW-DF2": 0.05, "RPBE": 0.14}, "agreement": "The slab's 2 methods with dispersion span 0.02 eV.", "zero_point_term_to_add_eV": {"r²SCAN+rVV10": -0.01}}, {"quantity": "adsorption energy", "definition": "The energy of the path's start less that of the reactants apart. It's negative where the gas binds, before it reacts. Only places near the reacting sites were searched.", "eV": {"r²SCAN+rVV10": -1.45, "rev-vdW-DF2": -1.25, "RPBE": 0.06}, "zero_point_term_to_add_eV": {"r²SCAN+rVV10": -0.02}}, {"quantity": "reaction energy", "definition": "The energy of the path's end less that of the reactants apart. It's negative where the step releases energy. The product is the minimum in which this path ends, and may not be the lowest.", "eV": {"r²SCAN+rVV10": -2.07, "rev-vdW-DF2": -1.75, "RPBE": -0.4}, "zero_point_term_to_add_eV": {"r²SCAN+rVV10": -0.02}}], "rate_constants": {"about": "log₁₀ of rates in s⁻¹ over one saddle at one site, by harmonic transition-state theory. Each takes its method's energies, and r²SCAN+rVV10's quantum vibrations of the atoms that the zero-point terms cover, with those under 50 cm⁻¹ raised to that. The spread is that of the methods with dispersion. It isn't the whole error, since tunnelling, other paths, anharmonic motion and the other atoms' entropy are left out. None is given where a barrier is too low for the theory, or from a molecule that the method binds by under 3kT. They haven't been checked against measurements, and aren't rates of growth or etching.", "tables": [{"of": "From the path's start over the saddle. The molecule can desorb instead, so this doesn't rank gases by how readily they react.", "rates": [{"celsius": 100, "log10_per_second": {"r²SCAN+rVV10": null, "rev-vdW-DF2": 11.8, "RPBE": null}}, {"celsius": 200, "log10_per_second": {"r²SCAN+rVV10": null, "rev-vdW-DF2": 11.9, "RPBE": null}}, {"celsius": 300, "log10_per_second": {"r²SCAN+rVV10": null, "rev-vdW-DF2": 12.0, "RPBE": null}}, {"celsius": 400, "log10_per_second": {"r²SCAN+rVV10": null, "rev-vdW-DF2": 12.1, "RPBE": null}}]}, {"of": "Backwards from the path's end over the saddle.", "rates": [{"celsius": 100, "log10_per_second": {"r²SCAN+rVV10": 3.6, "rev-vdW-DF2": 4.8, "RPBE": 5.0}, "spread_in_decades": 1.2}, {"celsius": 200, "log10_per_second": {"r²SCAN+rVV10": 5.4, "rev-vdW-DF2": 6.4, "RPBE": 6.6}, "spread_in_decades": 1.0}, {"celsius": 300, "log10_per_second": {"r²SCAN+rVV10": 6.6, "rev-vdW-DF2": 7.4, "RPBE": 7.6}, "spread_in_decades": 0.8}, {"celsius": 400, "log10_per_second": {"r²SCAN+rVV10": 7.5, "rev-vdW-DF2": 8.2, "RPBE": 8.3}, "spread_in_decades": 0.7}]}]}, "notes": ["A separate search over sites and conformers found no product of this equation alone that lies more than 0.05 eV below this path's."], "states": {"about": "All of these are r²SCAN+rVV10's, unless a key names another method. An atom's number is its place in the cell, and a bonded neighbour is any atom within about 1.3 times the sum of the covalent radii, which at a saddle can be a mere contact. Energies count from the surface before the step, with any arriving gas far away. An imaginary wavenumber is from DFT's curvature along a direction that the optimiser's model gave, so its size is a lower limit. Atoms' moments are Hirshfeld's. Where a molecule has no bound empty level, its LUMO is a state of its box. A d band's centre is taken from 10 eV below the Fermi level to 5 eV above. The dipole is the whole cell's, and is positive where its positive end is on top.", "in_order": [{"state": "the surface before the step", "is": "a minimum", "bonded_neighbours_Å": {"Co52": "9 Co at 2.39 to 2.46", "Co64": "9 Co at 2.39 to 2.46"}, "bader_charges_e": {"Co52": -0.02, "Co64": -0.02}, "moments_muB": {"cell": 114.57, "Co52": 1.8, "Co64": 1.8}, "work_function_eV": 5.11, "d_band_centres_from_the_fermi_level_eV": {"Co52": -1.72, "Co64": -1.72}, "cell's_moment_by_method_muB": {"r²SCAN+rVV10": 114.6, "rev-vdW-DF2": 106.6, "RPBE": 107.5}, "dipole_e_Å": 0.02}, {"state": "the arriving gas", "is": "a molecule of BCl₃", "lengths_Å": {"B65–Cl66": 1.74}, "bonded_neighbours_Å": {"B65": "Cl66 1.74, Cl67 1.74, Cl68 1.74", "Cl66": "B65 1.74"}, "bader_charges_e": {"B65": 2.12, "Cl66": -0.71}, "homo_lumo_gap_eV": {"r²SCAN+rVV10": 5.6}}, {"state": "the path's start", "is": "a minimum", "energy_eV": -1.45, "lengths_Å": {"B65–Cl66": 1.9, "B65–Co52": 2.22, "Cl66–Co64": 2.39}, "bonded_neighbours_Å": {"Co52": "Cl67 2.39, 9 Co at 2.44 to 2.50", "Co64": "Cl66 2.39, 9 Co at 2.44 to 2.50", "B65": "Cl68 1.89, Cl67 1.89, Cl66 1.90", "Cl66": "B65 1.90, Co64 2.39"}, "bader_charges_e": {"Co52": 0.1, "Co64": 0.1, "B65": 1.22, "Cl66": -0.64, "sum over the atoms from the gas": -0.72}, "moments_muB": {"cell": 114.68, "Co52": 1.62, "Co64": 1.63, "B65": -0.05, "Cl66": 0.01}, "work_function_eV": 4.85, "dipole_e_Å": 0.14, "other_bonds_since_the_reactants": "Co52–Cl67 and Co63–Cl68 formed"}, {"state": "the saddle", "is": "a saddle", "energy_eV": -1.42, "lengths_Å": {"B65–Cl66": 2.05, "B65–Co52": 2.25, "Cl66–Co64": 2.34}, "imaginary_wavenumber_per_cm": 92, "bonded_neighbours_Å": {"Co52": "Cl67 2.43, 9 Co at 2.45 to 2.51", "Co64": "B65 2.09, Cl66 2.34, 9 Co at 2.41 to 2.51", "B65": "Cl67 1.87, Cl68 1.87, Cl66 2.05, Co64 2.09", "Cl66": "B65 2.05, Co64 2.34"}, "bader_charges_e": {"Co52": 0.11, "Co64": 0.06, "B65": 1.12, "Cl66": -0.56, "sum over the atoms from the gas": -0.75}, "moments_muB": {"cell": 114.71, "Co52": 1.66, "Co64": 1.5, "B65": -0.05, "Cl66": 0.03}, "work_function_eV": 4.85, "dipole_e_Å": 0.14, "other_bonds_since_the_reactants": "Co52–Cl67 and Co63–Cl68 formed"}, {"state": "the path's end", "is": "a minimum", "energy_eV": -2.07, "lengths_Å": {"B65–Cl66": 3.09, "B65–Co52": 2.08, "Cl66–Co64": 2.36}, "bonded_neighbours_Å": {"Co52": "B65 2.08, 9 Co at 2.44 to 2.52, Cl67 2.55", "Co64": "B65 2.09, Cl66 2.36, 9 Co at 2.45 to 2.53", "B65": "Cl67 1.83, Cl68 1.83, Co63 2.07, Co52 2.08, Co64 2.09", "Cl66": "Co61 2.32, Co60 2.32, Co64 2.36"}, "bader_charges_e": {"Co52": 0.08, "Co64": 0.12, "B65": 0.91, "Cl66": -0.55, "sum over the atoms from the gas": -0.97}, "moments_muB": {"cell": 114.62, "Co52": 1.62, "Co64": 1.51, "B65": -0.11, "Cl66": 0.08}, "work_function_eV": 4.93, "dipole_e_Å": 0.11, "other_bonds_since_the_reactants": "Co52–Cl67, Co60–Cl66, Co61–Cl66, Co63–B65, Co63–Cl68 and Co64–B65 formed"}]}, "structures": {"about": "Positions in Å of the reacting groups and the atoms that hold them, with the vacuum along +z. The slab is periodic in its plane, so two bonded atoms may be printed a cell apart. The minima and saddles are r²SCAN+rVV10's.", "the path's start": "Co52 -2.45 7.13 12.09; Co60 -7.40 7.11 11.96; Co61 -6.16 9.26 11.96; Co63 -3.70 4.96 12.09; Co64 -4.95 7.12 12.09; B65 -3.70 6.40 13.78; Cl66 -5.23 7.29 14.45; Cl67 -2.17 7.29 14.46; Cl68 -3.70 4.64 14.46", "the saddle": "Co52 -2.46 7.13 12.10; Co60 -7.40 7.10 12.01; Co61 -6.15 9.26 12.00; Co63 -3.70 4.96 12.09; Co64 -4.94 7.12 12.04; B65 -3.87 6.48 13.72; Cl66 -5.59 7.45 14.26; Cl67 -2.47 7.44 14.51; Cl68 -3.97 4.79 14.50", "the path's end": "Co52 -2.44 7.13 12.07; Co60 -7.42 7.09 12.04; Co61 -6.16 9.28 12.04; Co63 -3.70 4.95 12.07; Co64 -4.89 7.09 12.14; B65 -3.60 6.34 13.60; Cl66 -6.26 7.88 13.89; Cl67 -2.60 7.52 14.59; Cl68 -4.13 4.89 14.58"}, "run_times": ["search for the step's paths with the learned potential PET-OMat and D3(BJ) (68 atoms): 1,476 s on 16 vCPUs (AMD EPYC).", "first guesses at the step's saddles with the learned potential PET-OMat and D3(BJ) (68 atoms): 81 s on 16 vCPUs (Intel Xeon).", "searches for saddles and their ends with a learned potential, and not DFT, 3 runs (68 atoms): 7 to 75 s each on one shared H100.", "turning groups about their bonds, with no energies: 3 s on 4 vCPUs (AMD EPYC).", "relaxations with a learned potential, and not DFT, 2 runs (68 atoms): 10 to 59 s each on one shared H100.", "checks of the proposed structures with the learned potential PET-OMat and D3(BJ), 2 runs (68 atoms): 12 to 33 s each on 8 vCPUs (AMD EPYC).", "r²SCAN+rVV10 relaxation in our DFT code, with the learned potential PET-OMat choosing the steps, 8 runs (64 to 68 atoms): 411 to 1,215 s each on 16 vCPUs (AMD EPYC, Intel Xeon).", "r²SCAN+rVV10 single point in our DFT code, with a search for lower electronic states, 11 runs (64 to 68 atoms): 291 to 1,077 s each on 16 vCPUs (AMD EPYC, Intel Xeon).", "r²SCAN+rVV10 relaxation of a molecule in our DFT code, with the learned potential PET-MAD choosing the steps (4 atoms): 14 s on 8 vCPUs (AMD EPYC).", "r²SCAN+rVV10 single point of a molecule in our DFT code, with a search for lower electronic states (4 atoms): 14 s on 8 vCPUs (AMD EPYC).", "r²SCAN+rVV10 search for saddles and their ends in our DFT code, with the learned potential PET-OMat choosing the steps (68 atoms): 3,968 s on 16 vCPUs (AMD EPYC).", "search for the lowest product with the learned potential PET-OMat and D3(BJ) (68 atoms): 136 s on 16 vCPUs (AMD EPYC).", "rev-vdW-DF2 single point of a molecule in our DFT code, with a search for lower electronic states (4 atoms): 19 s on 8 vCPUs (AMD EPYC).", "RPBE single point of a molecule in our DFT code, with a search for lower electronic states (4 atoms): 11 s on 8 vCPUs (AMD EPYC).", "rev-vdW-DF2 single point in our DFT code, with a search for lower electronic states (64 atoms): 248 s on 16 vCPUs (AMD EPYC).", "RPBE single point in our DFT code, with a search for lower electronic states (64 atoms): 241 s on 16 vCPUs (Intel Xeon).", "rev-vdW-DF2 single points on 3 structures in our DFT code, with a search for lower electronic states (68 atoms): 490 s on 16 vCPUs (AMD EPYC).", "RPBE single points on 3 structures in our DFT code, with a search for lower electronic states (68 atoms): 1,267 s on 16 vCPUs (Intel Xeon Platinum 8375C).", "r²SCAN+rVV10 force constants by finite differences in our DFT code, 4 runs (64 to 68 atoms): 886 to 4,088 s each on 16 vCPUs (AMD EPYC, Intel Xeon).", "r²SCAN+rVV10 force constants by finite differences in our DFT code (4 atoms): 71 s on 8 vCPUs (AMD EPYC)."]}